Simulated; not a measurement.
{"material": "amorphous Sb₂₂Ge₂₀Se₃₁Te₂₇", "family": "infrared chalcogenide glasses", "design": {"base": "Sb", "second": "Ge", "second_percent": 20, "third": "Se", "third_percent": 31, "fourth": "Te", "fourth_percent": 27}, "nominal_atomic_percent": {"Ge": 20.0, "Sb": 22.0, "Se": 31.0, "Te": 27.0}, "method": "One cell of this glass, which learned potentials quenched from the melt and DFT then relaxed. One cell's values scatter about the glass's. The melts were cooled under a load, which was chosen to bring six trial glasses near their measured densities. So fast a quench leaves more disorder than a real glass has, and the composition may really crystallise or unmix. VASP then calculated the cells in r²SCAN+rVV10 at one k-point, without spin. A cell counts as relaxed if no force is over 0.15 eV/Å. A learned potential proposes how the ions follow a strain or a field, and directions in which it slides are pinned. That can leave one cell's modulus a fifth too high. The moduli are Voigt's averages, an upper bound. Neighbours are counted within 0.4 Å of the sum of their covalent radii but not across four-membered rings, and their means are over the atoms. The mean bond length averages each kind of bond's median. The formation energy is from the elements' crystals and molecules, whose runs had their own cutoff and k-meshes, with no correction. The electrons' responses are plain r²SCAN's. The spectrum is of independent electrons on a finer mesh, with the empty bands raised by HSE06's shift. Tauc's line is fitted where α is 100,000 to 400,000 per cm. The index is at 1550 nm, from that spectrum alone. The index leaves out the defects' absorption, below the Tauc gap or under 0.25 eV in r²SCAN. A nearly gapless cell's index can be a fifth from the others'.", "check_against_measurements": {"summary": "Against measurements on chalcogenide films and glasses, this method's mean error, and its root-mean-square error in a change, were: density 3% low and 4% (32 cases, and 1 with no value); Young's modulus 14% low and 20% (32 cases); index 7% high and 11% (18 cases); dielectric constant κ 4% high and 24% (8 cases, and 2 with no value); Tauc gap 22% low and 29% (27 cases). Over amorphous materials of all sorts, they were 1% high and 2% for 50 bond lengths, and 1% high and 13% for 53 coordination numbers. Between like materials the Tauc gap did no better than predicting no change. There were too few cases to judge dielectric constant κ. No formation energy or thermal conductivity was compared.", "properties": {"density": {"bar": "met", "least_change_taken_as_resolved": "10%"}, "Young's modulus": {"bar": "missed, with an error in a change of 20%, against a bar of 13% and 44% for predicting no change", "least_change_taken_as_resolved": "22%"}, "refractive index": {"bar": "missed, with an error in a change of 11%, against a bar of 3.5% and 22% for predicting no change", "least_change_taken_as_resolved": "13%"}, "mean bond length": {"bar": "missed, with an error in a change of 2.7% among films, against a bar of 2% and 22% for predicting no change", "least_change_taken_as_resolved": "4%"}, "mean coordination number": {"bar": "missed, with an error in a change of 13% (15% among films), against a bar of 10% and 69% for predicting no change", "least_change_taken_as_resolved": "17%"}}, "failed": {"Tauc gap, between like materials": "an error in a change of 29%, against a bar of 9% and 24% for predicting no change"}}, "atoms_in_the_cell": {"Ge": 20, "Sb": 22, "Se": 31, "Te": 27}, "density_g_per_cm3": 5.24, "youngs_modulus_gpa": 20.012, "mean_coordination": 2.74, "mean_bond_length_angstrom": 2.652, "formation_energy_ev_per_atom": -0.084, "static_dielectric_constant": 23.121, "refractive_index": 3.779, "tauc_gap_ev": 0.817, "bulk_modulus_gpa": 18.126, "shear_modulus_gpa": 7.604, "electronic_dielectric_constant": 12.082, "hse06_gap_between_levels_at_gamma_ev": 0.927, "failures": [], "structure_from_the_learned_potential": {"cubic_cell_side_angstrom": 14.636, "positions_angstrom": {"Ge": [[14.613, 4.295, 2.052], [11.05, 1.917, 11.839], [8.128, 4.184, 5.048], [13.901, 8.421, 9.452], [13.289, 7.457, 3.074], [11.316, 9.342, 4.54], [6.204, 12.024, 9.437], [0.42, 5.769, 0.019], [5.993, 5.65, 10.687], [3.559, 13.859, 1.615], [2.744, 7.708, 10.284], [10.966, 12.702, 14.556], [6.253, 6.206, 2.837], [4.373, 7.329, 6.459], [7.578, 0.833, 13.418], [1.274, 12.768, 1.472], [6.001, 8.097, 14.392], [12.257, 10.005, 12.284], [11.388, 5.184, 9.921], [10.002, 1.067, 5.836]], "Sb": [[6.687, 1.315, 3.289], [11.497, 3.961, 4.043], [3.963, 2.876, 2.37], [0.704, 2.596, 5.735], [9.701, 8.722, 0.407], [7.042, 8.892, 7.814], [0.222, 11.87, 9.358], [4.378, 11.358, 6.125], [3.429, 0.134, 8.586], [12.381, 11.148, 1.71], [8.248, 10.357, 11.907], [0.808, 0.94, 11.32], [10.418, 6.541, 6.732], [3.312, 3.901, 8.859], [4.527, 10.074, 8.733], [3.732, 12.618, 12.835], [1.322, 9.661, 14.014], [10.26, 1.116, 1.402], [3.039, 7.895, 3.086], [0.086, 4.701, 12.165], [7.402, 2.24, 9.841], [12.919, 0.781, 7.989]], "Se": [[10.615, 11.964, 12.285], [10.389, 11.2, 3.402], [12.157, 9.984, 9.805], [0.434, 7.807, 11.428], [13.682, 9.456, 4.343], [3.577, 10.041, 12.688], [0.284, 2.402, 13.38], [5.462, 8.57, 2.384], [9.439, 3.229, 6.774], [10.541, 9.161, 6.737], [8.359, 14.442, 4.685], [12.01, 1.427, 4.569], [0.772, 9.635, 8.07], [12.293, 3.877, 1.567], [7.532, 10.164, 0.043], [4.882, 12.234, 0.574], [6.048, 3.084, 5.092], [10.902, 7.265, 3.417], [6.33, 12.658, 11.729], [8.008, 6.492, 5.502], [10.947, 2.917, 9.44], [9.102, 3.73, 2.957], [9.014, 2.642, 14.382], [9.514, 6.514, 9.208], [2.904, 9.171, 5.502], [2.797, 12.51, 9.853], [8.979, 0.453, 11.338], [10.545, 14.246, 7.592], [1.711, 10.435, 1.864], [4.001, 5.828, 4.469], [3.154, 2.55, 6.315]], "Te": [[0.973, 1.994, 2.912], [11.945, 5.209, 12.469], [6.078, 4.869, 8.225], [6.215, 8.192, 11.174], [6.885, 10.386, 5.405], [8.609, 11.094, 8.971], [2.203, 6.375, 7.814], [4.49, 14.27, 4.022], [4.689, 1.501, 10.779], [0.433, 2.942, 9.349], [12.3, 0.265, 14.281], [3.508, 5.293, 11.546], [5.991, 13.943, 7.653], [5.159, 4.765, 0.749], [2.647, 7.131, 14.614], [13.323, 7.682, 0.45], [8.124, 6.404, 0.472], [12.816, 14.475, 10.702], [13.328, 6.093, 8.349], [8.566, 13.501, 0.671], [0.656, 12.853, 13.586], [10.201, 8.198, 12.308], [0.069, 5.612, 4.334], [3.793, 1.301, 0.098], [13.804, 13.289, 2.904], [7.672, 4.129, 11.928], [14.627, 13.329, 6.979]]}}, "structure_relaxed_by_dft": {"cubic_cell_side_angstrom": 14.701, "positions_angstrom": {"Ge": [[14.569, 4.291, 2.212], [11.072, 1.911, 11.893], [8.116, 4.224, 5.058], [13.994, 8.49, 9.543], [13.495, 7.306, 3.047], [11.438, 9.277, 4.536], [6.298, 12.222, 9.413], [0.299, 5.784, 0.142], [6.029, 5.709, 10.651], [3.512, 13.962, 1.535], [2.808, 7.811, 10.233], [11.086, 12.693, 14.682], [6.175, 6.176, 2.961], [4.366, 7.471, 6.407], [7.694, 0.912, 13.479], [1.263, 12.781, 1.428], [5.99, 8.047, 14.515], [12.268, 9.922, 12.404], [11.44, 5.226, 9.994], [10.052, 1.105, 5.907]], "Sb": [[7.028, 1.408, 3.209], [11.511, 4.013, 4.131], [3.745, 2.846, 2.414], [0.664, 2.359, 5.66], [9.626, 8.849, 0.458], [7.277, 9.082, 7.798], [0.303, 11.92, 9.453], [4.597, 11.489, 5.948], [3.397, 0.127, 8.583], [12.503, 11.092, 1.766], [8.219, 10.376, 11.959], [0.774, 0.973, 11.483], [10.477, 6.536, 6.773], [3.297, 3.952, 8.818], [4.73, 10.225, 8.593], [3.755, 12.592, 12.887], [1.394, 9.605, 14.104], [10.392, 1.15, 1.34], [2.939, 7.931, 3.052], [0.015, 4.78, 12.277], [7.315, 2.231, 9.835], [12.952, 0.862, 8.149]], "Se": [[10.699, 11.908, 12.426], [10.515, 11.192, 3.45], [12.217, 9.991, 9.909], [0.554, 7.934, 11.477], [13.785, 9.41, 4.308], [3.694, 10.008, 12.781], [0.206, 2.487, 13.522], [5.397, 8.54, 2.355], [9.362, 3.224, 6.831], [10.649, 9.145, 6.752], [8.412, 14.532, 4.762], [12.013, 1.464, 4.589], [0.764, 9.684, 8.095], [12.241, 3.936, 1.637], [7.41, 10.22, 14.69], [4.875, 12.304, 0.608], [6.038, 3.095, 4.96], [11.029, 7.246, 3.36], [6.302, 12.738, 11.746], [8.098, 6.538, 5.512], [10.988, 2.947, 9.506], [9.057, 3.675, 2.969], [9.224, 2.706, 14.364], [9.574, 6.551, 9.239], [2.975, 9.389, 5.427], [2.881, 12.539, 9.892], [8.98, 0.468, 11.339], [10.591, 14.349, 7.662], [1.728, 10.461, 1.895], [3.885, 5.881, 4.469], [3.132, 2.587, 6.32]], "Te": [[0.809, 1.854, 2.797], [11.923, 5.265, 12.55], [6.096, 4.825, 8.209], [6.247, 8.292, 11.013], [7.113, 10.484, 5.312], [8.727, 11.278, 9.021], [2.203, 6.46, 7.788], [4.385, 0.053, 3.875], [4.643, 1.515, 10.804], [0.434, 2.964, 9.536], [12.456, 0.201, 14.353], [3.558, 5.4, 11.53], [6.047, 14.188, 7.667], [5.281, 4.655, 0.857], [2.639, 6.974, 0.091], [13.337, 7.799, 0.4], [8.158, 6.473, 0.663], [12.84, 14.527, 10.818], [13.439, 6.104, 8.506], [8.669, 13.582, 0.619], [0.595, 12.715, 13.608], [10.091, 8.181, 12.425], [14.616, 5.117, 4.72], [3.779, 1.362, 0.046], [13.893, 13.241, 2.933], [7.668, 4.159, 11.919], [0.082, 13.531, 7.17]]}}, "run_times": ["melt and quench on a learned NEP in LAMMPS, and an anneal on PET-MAD-S 1.6, 6 runs (100 atoms): 968 to 1,120 s each on 4 vCPUs (AMD EPYC).", "r²SCAN+rVV10 relaxation in VASP, 6 runs (100 atoms): 474 to 1,343 s each on 16 vCPUs (AMD EPYC, Intel Xeon).", "r²SCAN response to a field in VASP, 4 runs (100 atoms): 1,144 to 3,136 s each on 16 vCPUs (AMD EPYC, Intel Xeon).", "r²SCAN+rVV10 force constants in VASP, 4 runs (100 atoms): 494 to 716 s each on 16 vCPUs (AMD EPYC, Intel Xeon).", "r²SCAN+rVV10 elastic constants in VASP, 6 runs (100 atoms): 771 to 962 s each on 16 vCPUs (AMD EPYC, Intel Xeon).", "HSE06 levels in VASP, 4 runs (100 atoms): 150 to 224 s each on 16 vCPUs (AMD EPYC, Intel Xeon).", "r²SCAN optical spectrum in VASP, 4 runs (100 atoms): 440 to 1,213 s each on 16 vCPUs (AMD EPYC)."]}